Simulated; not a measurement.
{"formula": "V3MnFe", "space_group": "C2/m", "property": "orbital make-up of the electronic states", "method": {"name": "r²SCAN, with Löwdin's projections of the states", "program": "our DFT code", "known_error": "In our tests on 61 crystals, our DFT code and VASP agreed within 0.05 eV on a centre and 1 point on a share nine times in ten, but another choice of orbitals often changes a share by 10 to 60% of itself, and typically moves a centre by 0.1 eV, or by 0.3 for an early metal's d and 0.7 for a metal's p."}, "notes": ["Our DFT code projects the states on free atoms' orbitals, made orthogonal by Löwdin's method, and our own script averages over energy, so counts and shares are approximate.", "A shell's centre is the mean energy of the middle 80% of its filled states, over all its element's atoms, and its marks are the means around their 10% and 90% points. Its count includes its share of the bonds, so a formally empty shell has one too.", "Energies are from the Fermi level, and states are counted down to −12 eV, or −17 for V 3d. A shell may have gaps between its marks, so its centre is a mean and needn't be a level. Weight in a distant band can pull a mark far out, and the centre too.", "Densities of states are of both spins, and are converged to about 5%, except beside narrow peaks and in dips. Those at the Fermi level are averaged over about 0.1 eV, so beside a steep edge they take in its tail.", "The rest of the states lies in shells that aren't named, such as most elements' outer s, or in no orbital, as between the atoms. Most metals' empty p shells aren't projected on, so their neighbours' counts and shares take in part of that weight.", "The remaining notes are on the crystal's structure and ground state.", "r²SCAN puts the magnetic metals Cr, Fe and Co too low in energy beside many of their compounds, so one that has been made can seem unstable, most of all where that element is among its competing phases.", "r²SCAN can give a metal moments that are too large, or that the real one lacks, and can choose the wrong order."], "caution": "The crystal's structure or ground state is in some doubt; see the notes after the results.", "structure": {"cell": {"a": 8.804, "b": 4.092, "c": 7.048, "beta": 105.46}, "sites": [["V", "4i", 0.0561, 0, 0.3516], ["V", "4i", 0.2502, 0, 0.7535], ["V", "4i", 0.445, 0, 0.1482], ["Mn", "4i", 0.1503, 0, 0.049], ["Fe", "4i", 0.3507, 0, 0.4503]], "relaxed_in": "r²SCAN", "starting_structure": "a calculated one from the Alexandria database"}, "values": {"filled_shells": {"V 3d": {"electrons_per_atom": 4.0, "centre_eV": -2.09, "lower_mark_eV": -3.9, "upper_mark_eV": -0.5}, "Mn 3d": {"electrons_per_atom": 5.9, "centre_eV": -2.23, "lower_mark_eV": -3.7, "upper_mark_eV": -0.9}, "Fe 3d": {"electrons_per_atom": 6.8, "centre_eV": -2.66, "lower_mark_eV": -4.1, "upper_mark_eV": -1.0}}, "states_at_the_fermi_level_per_eV_per_atom": 0.82, "mean_states_per_eV_per_atom_in_ranges_from_the_fermi_level": {"−1.5 to 0 eV": 1.04, "−0.3 to 0 eV": 0.83, "0 to 0.3 eV": 0.86, "0 to 1.5 eV": 1.27}, "shares_at_the_fermi_level_percent": {"V 3d": 62, "Fe 3d": 14, "Mn 3d": 13, "the rest": 11}, "states_at_the_fermi_level_per_eV_per_atom_of_its_element": {"V 3d": 0.84, "Mn 3d": 0.53, "Fe 3d": 0.59}}, "ground_state": {"method": "r²SCAN", "program": "our DFT code", "energy_above_hull_meV_per_atom": 112, "magnetic_order": "ferrimagnetic", "kind_of_order_is_decided_in_this_method": false}, "notes_on_the_results": {"notes": ["Within 1.5 eV of the Fermi level the density of states, per eV and atom and averaged over about 0.1 eV, is highest (1.76) at the upper end of that range. Within 1.5 eV of the Fermi level it is lowest (0.59) at −0.55 eV.", "The remaining notes are on the crystal's structure and ground state.", "The magnetic order is undecided, since the lowest states are too close to rank with confidence."]}, "run_times": {"this_property": ["Our DFT code, r²SCAN single point with density of states (10 atoms, 600 k-points, 3,240-point k-mesh for the density of states, spin-polarised): 2.6 min on 16 vCPUs (AMD EPYC)."]}}